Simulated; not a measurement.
{"formula": "Fe3Al2Si3O12", "space_group": "Cc", "property": "phonon spectrum", "method": {"name": "harmonic phonons by finite displacements in r²SCAN+U", "program": "The DFT code for the forces and phonopy 4.13 for the interpolation, with our own scripts for the force constants and sums", "known_error": "In our tests of r²SCAN on magnetic insulators, mostly with a U, the highest optical frequency at Γ, without any longitudinal shift, was typically 1% from the measured one and at worst 35% (17 crystals), and the entropy, which lacks the spins' part, up to 22% too low (4)."}, "notes": ["The force constants are from frozen waves at 2 distinct wavevectors, on a superlattice that is at least 11 Å across.", "The LO–TO splitting is from Born charges and ε∞ found by perturbation theory with PBEsol+U, on the crystal as relaxed in PBEsol+U, with a U of 3.5 eV on Fe, so the longitudinal modes and the highest frequency are less sure than the rest.", "The sums over the modes are given whether or not the crystal survives to each temperature, and leave out anharmonicity, thermal expansion and the spins' part.", "The forces are those of its calculated ferrimagnetic order at 0 K.", "An instability between the calculated wavevectors could be missed, as could a weak one to a uniform strain.", "The Debye temperature is that of a Debye spectrum with the same mean frequency, and can lie far from the usual one, which rests on the sound waves.", "The dispersion's lines are in the reciprocal axes of the conventional cell, and run from Γ up to the wave that doubles the primitive cell. A point with * is interpolated, which is least sure for the lowest branches, and can make a real mode imaginary. At ζ = 0 the longitudinal modes have their shift for that direction. Only the lowest and the highest modes are listed, and … stands for the rest.", "Wavevectors q are in the reciprocal axes of the conventional cell.", "The remaining notes are on the crystal's structure and ground state.", "The measured crystal that matches it was made under high pressure, and may be only metastable at normal pressure.", "In our tests on oxides, the gap in r²SCAN with a U missed measured ones by 0.5 eV on average, and was about as often too wide as too narrow.", "r²SCAN+U can choose the wrong magnetic order, or give one to a crystal that really has none.", "With a U, an order of the d orbitals can distort a crystal far more than it really does."], "caution": "Some of these results are doubtful; see the notes after them.", "structure": {"cell": {"a": 16.314, "b": 11.537, "c": 11.535, "beta": 134.99}, "sites": [["Fe", "4a", 0, 0.0018, 0], ["Fe", "4a", 0.0002, 0.4979, 0.2502], ["Fe", "4a", 0.123, 0.2524, 0.2493], ["Fe", "4a", 0.2464, 0.375, 0.6198], ["Fe", "4a", 0.2509, 0.1249, 0.125], ["Fe", "4a", 0.3731, 0.2479, 0.9995], ["Al", "4a", 0.2479, 0.0009, 0.373], ["Al", "4a", 0.2488, 0.4985, 0.8726], ["Al", "4a", 0.4965, 0.2512, 0.8723], ["Al", "4a", 0.499, 0.2497, 0.3744], ["Si", "4a", 0.123, 0.2495, 0.7472], ["Si", "4a", 0.2474, 0.125, 0.6235], ["Si", "4a", 0.2483, 0.375, 0.1239], ["Si", "4a", 0.373, 0.2504, 0.4973], ["Si", "4a", 0.4971, 0.0003, 0.9971], ["Si", "4a", 0.4969, 0.4997, 0.2469], ["O", "4a", 0.0324, 0.1994, 0.5598], ["O", "4a", 0.0327, 0.2982, 0.7548], ["O", "4a", 0.0447, 0.4024, 0.453], ["O", "4a", 0.0464, 0.0972, 0.8874], ["O", "4a", 0.0947, 0.0486, 0.2544], ["O", "4a", 0.0952, 0.4531, 0.1863], ["O", "4a", 0.1502, 0.2163, 0.4777], ["O", "4a", 0.1505, 0.2855, 0.076], ["O", "4a", 0.1983, 0.0338, 0.6712], ["O", "4a", 0.2003, 0.4657, 0.9779], ["O", "4a", 0.2125, 0.3471, 0.7864], ["O", "4a", 0.2144, 0.1526, 0.8874], ["O", "4a", 0.2813, 0.3477, 0.4532], ["O", "4a", 0.2829, 0.1527, 0.3581], ["O", "4a", 0.296, 0.0347, 0.5741], ["O", "4a", 0.2984, 0.4656, 0.2707], ["O", "4a", 0.3449, 0.2151, 0.7704], ["O", "4a", 0.3453, 0.2831, 0.173], ["O", "4a", 0.4001, 0.0489, 0.9914], ["O", "4a", 0.4002, 0.4488, 0.0601], ["O", "4a", 0.4467, 0.4026, 0.7862], ["O", "4a", 0.4489, 0.0975, 0.3583], ["O", "4a", 0.4637, 0.2025, 0.686], ["O", "4a", 0.4643, 0.2995, 0.4918]], "relaxed_in": "r²SCAN+U (U = 2.5 eV on Fe)", "starting_structure": "a measured one from the Crystallography Open Database"}, "values": {"has_imaginary_modes": false, "highest_frequency_cm-1": 1040, "optical_frequencies_at_gamma_cm-1": [103, 103, 106, 106, 108, 108, 112, 113, 113, 118, 119, 119, 124, 125, 127, 128, 130, 132, 139, 140, 140, 142, 153, 154, 155, 158, 158, 158, 164, 164, 175, 176, 177, 181, 186, 187, 187, 194, 194, 195, 211, 211, 211, 215, 216, 219, 219, 220, 233, 234, 234, 235, 237, 240, 242, 244, 246, 254, 256, 256, 266, 266, 267, 272, 272, 273, 285, 285, 285, 298, 298, 305, 306, 312, 312, 313, 315, 315, 315, 319, 320, 326, 326, 326, 331, 331, 331, 335, 338, 338, 340, 341, 342, 345, 346, 346, 346, 347, 347, 364, 365, 366, 366, 367, 367, 368, 369, 371, 371, 375, 375, 376, 377, 392, 397, 397, 397, 412, 412, 412, 423, 423, 425, 444, 445, 445, 445, 445, 446, 446, 458, 459, 459, 461, 461, 461, 471, 471, 471, 481, 482, 486, 486, 486, 487, 493, 493, 493, 497, 497, 497, 510, 510, 510, 518, 518, 528, 528, 528, 540, 540, 550, 556, 556, 556, 561, 564, 565, 565, 578, 578, 578, 588, 589, 610, 610, 611, 621, 621, 622, 623, 625, 625, 631, 632, 632, 634, 634, 690, 858, 858, 858, 859, 860, 869, 869, 870, 871, 871, 871, 876, 876, 876, 877, 878, 878, 897, 897, 899, 899, 899, 902, 902, 902, 903, 908, 909, 909, 914, 937, 937, 937, 938, 938, 938, 938, 956, 957, 958, 963, 963, 964, 1016, 1036, 1040, 1040, 1040], "frequencies_at_zone_boundary_cm-1": {"q = (1, 0, 0)": [96, 96, 100, 101, 101, 101, 104, 105, 107, 107, 108, 108, 117, 118, 125, 126, 126, 126, 127, 127, 128, 128, 130, 130, 153, 153, 153, 153, 158, 159, 160, 160, 160, 161, 182, 183, 195, 196, 196, 196, 197, 198, 211, 212, 213, 213, 214, 215, 239, 240, 241, 242, 242, 242, 247, 247, 256, 259, 260, 261, 263, 264, 264, 266, 266, 267, 267, 268, 278, 278, 279, 280, 280, 281, 281, 283, 285, 285, 287, 290, 306, 306, 309, 309, 309, 309, 309, 310, 312, 312, 334, 334, 335, 335, 335, 335, 355, 356, 357, 357, 358, 358, 359, 360, 360, 362, 386, 386, 386, 387, 387, 387, 389, 390, 409, 409, 410, 410, 412, 412, 421, 421, 421, 421, 425, 426, 427, 427, 428, 428, 447, 447, 453, 454, 455, 456, 457, 458, 460, 461, 463, 463, 464, 465, 485, 486, 487, 487, 488, 488, 508, 508, 516, 517, 517, 517, 524, 524, 525, 525, 526, 526, 531, 531, 533, 533, 534, 534, 591, 591, 591, 591, 598, 598, 600, 600, 601, 601, 605, 606, 606, 606, 609, 609, 610, 610, 643, 644, 644, 644, 645, 646, 858, 858, 858, 858, 868, 868, 869, 870, 871, 871, 886, 887, 887, 887, 888, 889, 890, 890, 891, 892, 892, 893, 894, 895, 897, 898, 908, 909, 909, 909, 910, 910, 930, 930, 966, 966, 966, 966, 968, 968, 990, 990, 1023, 1024, 1025, 1025, 1027, 1028]}, "dispersion_cm-1": {"(ζ, 0, 0)": {"ζ = 0": [0, 0, 0, 103, 105, 106, 106, 108, 110, 112, 113, 113, 119, 119, 120, 124, 127, "…", 1016, 1024, 1036, 1040, 1040, 1040], "ζ = 1/2*": [63, 63, 98, 100, 102, 103, 105, 106, 107, 108, 110, 113, 115, 120, 120, "…", 1025, 1029, 1034, 1035, 1035], "ζ = 1": [96, 96, 100, 101, 101, 101, 104, 105, 107, 107, 108, 108, 117, 118, 125, 126, "…", 1023, 1024, 1025, 1025, 1027, 1028]}, "(0, ζ, 0)": {"ζ = 0": [0, 0, 0, 103, 105, 106, 106, 108, 110, 112, 113, 113, 119, 119, 120, 125, 127, 127, 128, "…", 1024, 1036, 1040, 1040, 1040], "ζ = 1/2*": [63, 63, 98, 99, 101, 104, 105, 106, 108, 108, 110, 114, 116, 120, 120, "…", 1025, 1029, 1034, 1034, 1035], "ζ = 1": [96, 96, 100, 101, 101, 101, 104, 105, 107, 107, 108, 108, 117, 118, 125, 126, "…", 1023, 1024, 1025, 1025, 1027, 1028]}, "(0, 0, ζ)": {"ζ = 0": [0, 0, 0, 103, 104, 106, 106, 108, 111, 112, 113, 113, 119, 119, 119, 124, 126, "…", 1016, 1024, 1036, 1040, 1040, 1040], "ζ = 1/4*": [46, 49, 79, 99, 100, 104, 105, 107, 110, 110, 112, 115, 115, 118, 120, "…", 1023, 1032, 1035, 1039, 1039], "ζ = 1/2*": [83, 83, 85, 85, 103, 103, 105, 105, 110, 110, 113, 113, 118, 118, 122, 122, 127, 127, 129, 129, 134, 134, 142, 142, 146, 146, 151, 151, 161, 161, "…", 967, 967, 979, 979, 1024, 1024, 1025, 1025, 1039, 1039]}}, "density_of_states": {"bin_width_cm-1": 100, "percent_of_modes": [2, 16, 15, 16, 14, 12, 6, 0, 10, 8, 3]}, "mean_frequency_cm-1": 465, "mean_frequency_by_element_cm-1": {"Fe": 168, "Al": 428, "Si": 589, "O": 515}, "debye_temperature_of_the_mean_frequency_K": 892, "widest_gap_cm-1": 167, "branch_groups": [{"branches": 192, "range_cm-1": [0, 690], "kinetic_energy_percent": {"O": 58, "Fe": 19, "Al": 12, "Si": 11}}, {"branches": 48, "range_cm-1": [857, 1040], "kinetic_energy_percent": {"O": 70, "Si": 29}}], "zero_point_energy_meV_per_atom": 86.5, "vibrational_free_energy_meV_per_atom": {"50 K": 86, "100 K": 86, "200 K": 79, "298 K": 67, "600 K": -2, "1000 K": -147}, "vibrational_entropy_J_per_K_mol_atoms": {"50 K": 0.6, "100 K": 2.9, "200 K": 9.0, "298 K": 14.8, "600 K": 28.5, "1000 K": 40.3}, "isochoric_heat_capacity_J_per_K_mol_atoms": {"50 K": 1.6, "100 K": 5.6, "200 K": 12.4, "298 K": 16.7, "600 K": 22.0, "1000 K": 23.8}, "isochoric_specific_heat_at_298_K_J_per_g_K": 0.669, "mean_on_site_force_constant_N_per_m": {"Fe": 118, "Al": 324, "Si": 721, "O": 311}, "rms_displacement_along_one_axis_at_298_K_Å": {"Fe": 0.086, "Al": 0.059, "Si": 0.055, "O": 0.071}, "rms_displacement_along_one_axis_at_0_K_Å": {"Fe": 0.046, "Al": 0.042, "Si": 0.039, "O": 0.052}, "rms_displacement_by_axis_at_298_K_Å": {"Fe": {"a": 0.086, "b": 0.086, "c": 0.086}, "Al": {"a": 0.059, "b": 0.059, "c": 0.059}, "Si": {"a": 0.055, "b": 0.055, "c": 0.055}, "O": {"a": 0.071, "b": 0.071, "c": 0.071}}}, "measured": ["The measured heat capacity is 17.16 J/(K·mol of atoms), at 298 K (assessed by Robie and Hemingway, U.S. Geological Survey Bulletin 2131, 1995).", "The measured standard entropy is 17.13 J/(K·mol of atoms), at 298 K (assessed by Robie and Hemingway, U.S. Geological Survey Bulletin 2131, 1995).", "A measured heat capacity is at constant pressure, and so tends to lie above one at constant volume. It also includes any share of the spins and of the conduction electrons.", "A measured entropy includes any share of the spins and of the conduction electrons, and what expansion adds, which a value at a fixed volume leaves out.", "Measured on Fe3Al2Si3O12 (garnet, Ia-3d): heat capacity 87 cal/(mol K) (298 K).", "Measured on Fe3Al2Si3O12 (almandine (garnet), Ia-3d): heat capacity 356 J/(mol K).", "Measured on Fe3Al2Si3O12 (almandine, Ia-3d): heat capacity 343.29 J/(mol K) (298 K).", "Measured on Fe3Al2(SiO4)3 (garnet, Ia-3d): standard entropy 81.3 cal/(mol K), or 17 J/(K·mol of atoms) (298 K).", "Measured on Fe3Al2Si3O12 (almandine, Ia-3d): standard entropy 339.9 J/(mol K) (298 K).", "Measured on Fe3Al2Si3O12 (almandine, Ia-3d): standard entropy 339.93 J/(mol K) (298.15 K)."], "ground_state": {"method": "r²SCAN+U", "program": "dft", "energy_above_hull_meV_per_atom": 0, "magnetic_order": "ferrimagnetic", "kind_of_order_is_decided_in_this_method": false}, "notes_on_the_results": {"notes": ["The optical frequencies at Γ are without the shift of the longitudinal modes, which takes none above the highest.", "The zone's boundary is listed only where a wave doubles the cell. The softest mode there has 85% of its kinetic energy on Fe and 11% on O. Fe moves furthest.", "Its d or f orbitals are ordered, and how its modes split depends on which of their states the search found.", "The remaining notes are on the crystal's structure and ground state.", "The crystal's structure is within 0.1 Å of space group Ia-3d.", "The crystal's relaxation began in space group Ia-3d with 80 atoms in the primitive cell, and didn't keep that symmetry.", "The magnetic order is undecided, since the lowest states are too close to rank with confidence. Its opposed Fe moments are equal, as in an antiferromagnet, and it counts as ferrimagnetic only because no symmetry relates their sites."]}, "run_times": {"this_property": ["r²SCAN+U single point, 363 runs (spin-polarised): from 94 s (80 atoms, 32 k-points) to 7.7 min (160 atoms, 16 k-points) on 16 vCPUs, summing to 22 h.", "PBEsol+U single point, 2 runs (80 atoms, 16 k-points, spin-polarised): 91 s to 2.3 min each on 4 vCPUs.", "PBEsol+U search for the lowest filling of the orbitals (80 atoms, 4 k-points, spin-polarised, light settings): 3.9 min on 4 vCPUs (AMD EPYC 9R45).", "PBEsol+U relaxation (80 atoms, 16 k-points, spin-polarised, 7 steps): 4.5 min on 4 vCPUs (AMD EPYC).", "PBEsol+U relaxation (80 atoms, 60 k-points, spin-polarised, 2 steps): 3.1 min on 16 vCPUs (AMD EPYC).", "PBEsol+U single point with band energies (80 atoms, 60 k-points, bands at 57 k-points, spin-polarised): 9 s on one H100 GPU.", "PBEsol+U single point with band energies (80 atoms, 60 k-points, bands at 70 k-points, spin-polarised): 5.6 min on 16 vCPUs (AMD EPYC).", "PBEsol+U DFPT permittivity and Born charges with their ground state (80 atoms, 16 k-points, 16-point k-mesh for the field's response in a reduced basis, spin-polarised): 17 min on 32 vCPUs (AMD EPYC).", "phonopy, phonon spectrum and thermal properties from given force constants (80 atoms): 89 s on 4 vCPUs (Intel Xeon).", "phonopy, phonon density of states from given force constants (80 atoms): 7 s on 4 vCPUs (Intel Xeon).", "phonopy, phonon dispersion from given force constants (80 atoms): 5 s on 4 vCPUs (Intel Xeon).", "Together these used 359 vCPU-hours and 9 s of an H100."]}}